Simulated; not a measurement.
{"material": "amorphous Ta₀.₈Hf₀.₂O₂.₄ on Si", "family": "amorphous insulators on silicon, germanium and other cubic channels", "design": {"channel": "Si", "host": "Ta", "guest": "Hf", "share": 0.2, "nitrogen": 0}, "what": "one periodic stack of amorphous Ta₀.₈Hf₀.₂O₂.₄ and Si(001), with two interfaces", "formula": "Hf6Ta24O88Si88", "method": "A stack is periodic, with two abrupt interfaces on Si(001), and has no native oxide, interlayer, hydrogen or fixed charge. The insulator has just enough extra anions to take the electrons of the faces' cut bonds. The insulator was melted and quenched between the faces by the learned potential PET-MAD, with every mass set to 25 u, under restraints that keep the channel whole, its back bonds free of anions, the anions apart and the film unpolarised. Then r²SCAN relaxed it for up to about eight steps at one k-point, with the channel's inner planes held, and lined up the two sides by the potentials at their atoms. The insulator's edges are medians over 6 cells of the glass alone, which PET-MAD quenched and r²SCAN relaxed. They are from PBE0 with 1/ε∞ of exact exchange, in one snapshot of PET-MAD's zero-point and 300 K vibrations. The channel's edges are HSE06's at r²SCAN's lattice, with the valence edge raised as spin–orbit coupling raises r²SCAN's. The code is our DFT code, but for the channel's lattice and spin–orbit shift and the glass's ε∞, which are VASP's.", "check_against_measurements": {"summary": "This method failed its check, against internal photoemission from one group on 12 channels and photoemission from seven groups on silicon. Between channels, a change in the insulator's conduction edge over the channel's valence edge was 0.68 eV off (root mean square), where 0.5 was allowed and predicting no change gives 0.70. A change of insulator was 0.69 eV off for electrons, against 0.64, and 0.87 for holes, against 0.92. Without silica, both were about twice as far off as predicting no change. Against internal photoemission, the conduction edges of insulators other than silica lay 0.5 eV too low on silicon, on average, and 0.5 eV too high on germanium. Barriers for holes were 0.7 eV too high on average, and Al₂O₃'s and HfO₂'s on silicon 0.9 to 2.3 eV too high. Nine of the alloy channels weren't compared, SiGe among them. The channel's gap, which the barrier for electrons subtracts, is unchecked, as are the density, the permittivity and the bonds.", "properties": {}}, "caveats": ["The potential feels no long-range field, and it sets where the ions near the interface end up, and so the interface's dipole. Melting eight pairs again in r²SCAN moved their mean barriers by up to 0.7 eV, and the standard errors leave that out.", "A stack has a gap if r²SCAN gives it over 0.3 eV at its one k-point. The others are averaged in, and the mean is unsound if they are the majority.", "By our own rule, a cell is partly crystallised if its cations' strongest Bragg peak is over half a perfect crystal's. Glassy ones have 0.15 to 0.4 of it, and some lie between.", "The hybrid's gaps of these glasses can miss those of real films by about 2 eV either way. Silica's is 9.9 eV against a measured 8.9 (Afanas'ev and Stesmans, 2000)."], "against_photoemission": "This very pair wasn't compared. In the check's Ta₂O₅ on Si, the barrier for holes is 0.53 eV above one group's measured value. This design may miss by another amount.", "this_stack": {"electron_barrier_ev": 0.463, "hole_barrier_ev": 4.175, "r2scan_gap_at_one_k_point_ev": 0.567}, "mean_of_all_stacks": {"electron_barrier_ev": 0.669, "hole_barrier_ev": 3.971, "percent_with_a_gap": 100.0}, "partly_crystallised": false, "strongest_bragg_peak_of_the_cations": 0.279, "mean_atom_of_the_channel_faces": {"bonds_to_insulator_anions": 2.0, "bonds_to_insulator_cations": 0.0, "bonds_along_the_face": 0.0, "share_with_under_four_bonds": 0.0}, "largest_force_left_ev_angstrom": 0.478, "quench_ps": 14.1, "structure_from_learned_potential": {"lattice_angstrom": [[10.88, 0.0, 0.0], [0.0, 10.88, 0.0], [0.0, 0.0, 32.794]], "sites_fractional": [["Si", 0.989, 0.9701, 0.4145], ["Si", 0.2764, 0.2561, 0.4169], ["Si", 0.0218, 0.5193, 0.416], ["Si", 0.2183, 0.7335, 0.415], ["Si", 0.51, 0.0276, 0.4169], ["Si", 0.7264, 0.2218, 0.4144], ["Si", 0.4714, 0.4716, 0.4151], ["Si", 0.7722, 0.7779, 0.4134], ["Si", 0.1275, 0.3691, 0.377], ["Si", 0.3784, 0.1272, 0.3705], ["Si", 0.1202, 0.8675, 0.3693], ["Si", 0.3697, 0.6243, 0.3762], ["Si", 0.6221, 0.3709, 0.3743], ["Si", 0.8773, 0.1193, 0.3754], ["Si", 0.6197, 0.88, 0.3756], ["Si", 0.8753, 0.6242, 0.3745], ["Si", 0.9996, 0.2492, 0.3339], ["Si", 0.2495, 0.9989, 0.3317], ["Si", 0.9949, 0.7449, 0.3299], ["Si", 0.2481, 0.4976, 0.3332], ["Si", 0.5013, 0.2514, 0.3302], ["Si", 0.7488, 0.9994, 0.3326], ["Si", 0.4981, 0.749, 0.3341], ["Si", 0.7484, 0.4988, 0.3333], ["Si", 0.125, 0.125, 0.2903], ["Si", 0.375, 0.375, 0.2903], ["Si", 0.125, 0.625, 0.2903], ["Si", 0.375, 0.875, 0.2903], ["Si", 0.625, 0.125, 0.2903], ["Si", 0.875, 0.375, 0.2903], ["Si", 0.625, 0.625, 0.2903], ["Si", 0.875, 0.875, 0.2903], ["Si", 0.0, 0.0, 0.2488], ["Si", 0.25, 0.25, 0.2488], ["Si", 0.0, 0.5, 0.2488], ["Si", 0.25, 0.75, 0.2488], ["Si", 0.5, 0.0, 0.2488], ["Si", 0.75, 0.25, 0.2488], ["Si", 0.5, 0.5, 0.2488], ["Si", 0.75, 0.75, 0.2488], ["Si", 0.125, 0.375, 0.2073], ["Si", 0.375, 0.125, 0.2073], ["Si", 0.125, 0.875, 0.2073], ["Si", 0.375, 0.625, 0.2073], ["Si", 0.625, 0.375, 0.2073], ["Si", 0.875, 0.125, 0.2073], ["Si", 0.625, 0.875, 0.2073], ["Si", 0.875, 0.625, 0.2073], ["Si", 0.0, 0.25, 0.1659], ["Si", 0.25, 0.0, 0.1659], ["Si", 0.0, 0.75, 0.1659], ["Si", 0.25, 0.5, 0.1659], ["Si", 0.5, 0.25, 0.1659], ["Si", 0.75, 0.0, 0.1659], ["Si", 0.5, 0.75, 0.1659], ["Si", 0.75, 0.5, 0.1659], ["Si", 0.125, 0.125, 0.1244], ["Si", 0.375, 0.375, 0.1244], ["Si", 0.125, 0.625, 0.1244], ["Si", 0.375, 0.875, 0.1244], ["Si", 0.625, 0.125, 0.1244], ["Si", 0.875, 0.375, 0.1244], ["Si", 0.625, 0.625, 0.1244], ["Si", 0.875, 0.875, 0.1244], ["Si", 0.9943, 0.0042, 0.0827], ["Si", 0.2517, 0.2433, 0.0804], ["Si", 0.0018, 0.4979, 0.0829], ["Si", 0.2448, 0.7581, 0.0842], ["Si", 0.4968, 0.9995, 0.0823], ["Si", 0.7441, 0.2574, 0.0822], ["Si", 0.4961, 0.5036, 0.0824], ["Si", 0.7508, 0.7536, 0.0834], ["Si", 0.1301, 0.3751, 0.04], ["Si", 0.3623, 0.1037, 0.0369], ["Si", 0.1154, 0.8761, 0.0422], ["Si", 0.3718, 0.638, 0.0442], ["Si", 0.614, 0.3796, 0.0386], ["Si", 0.8753, 0.1354, 0.0417], ["Si", 0.6334, 0.8842, 0.0423], ["Si", 0.8707, 0.6234, 0.0434], ["Si", 0.9746, 0.2829, 0.9997], ["Si", 0.2169, 0.984, 0.9893], ["Si", 0.0213, 0.7194, 0.0046], ["Si", 0.2377, 0.5264, 0.0027], ["Si", 0.5059, 0.2223, 0.0021], ["Si", 0.7311, 0.0366, 0.0005], ["Si", 0.5087, 0.7549, 0.0047], ["Si", 0.7641, 0.4917, 0.9994], ["O", 0.4731, 0.1593, 0.6619], ["O", 0.8889, 0.7839, 0.6769], ["Ta", 0.1487, 0.0363, 0.5805], ["O", 0.3124, 0.481, 0.9624], ["Ta", 0.439, 0.0788, 0.8681], ["O", 0.2315, 0.3743, 0.6353], ["O", 0.4593, 0.8835, 0.8533], ["Hf", 0.5834, 0.5043, 0.8461], ["O", 0.9607, 0.4644, 0.4578], ["O", 0.1972, 0.1916, 0.712], ["O", 0.4219, 0.2411, 0.8811], ["O", 0.4967, 0.2935, 0.6024], ["O", 0.3687, 0.0115, 0.9131], ["O", 0.7658, 0.5149, 0.5133], ["Ta", 0.8984, 0.248, 0.5765], ["O", 0.0622, 0.8884, 0.6066], ["O", 0.9882, 0.1022, 0.5704], ["O", 0.7101, 0.6367, 0.7056], ["O", 0.2053, 0.543, 0.8143], ["Hf", 0.2466, 0.9918, 0.4735], ["Ta", 0.7656, 0.7966, 0.7255], ["O", 0.2101, 0.9648, 0.755], ["O", 0.7636, 0.2083, 0.6149], ["O", 0.2365, 0.296, 0.7892], ["Ta", 0.3851, 0.3414, 0.7666], ["O", 0.6422, 0.403, 0.6682], ["Ta", 0.0421, 0.1345, 0.9141], ["O", 0.9818, 0.7776, 0.9602], ["O", 0.6786, 0.1649, 0.6931], ["Ta", 0.527, 0.0557, 0.719], ["O", 0.1448, 0.0872, 0.9624], ["O", 0.1261, 0.6197, 0.9883], ["O", 0.721, 0.3972, 0.8292], ["O", 0.8685, 0.6226, 0.8064], ["Ta", 0.8604, 0.3788, 0.4969], ["O", 0.2413, 0.1818, 0.5719], ["O", 0.4272, 0.9931, 0.4558], ["Ta", 0.1596, 0.0292, 0.8022], ["O", 0.9715, 0.4281, 0.8563], ["O", 0.8905, 0.8257, 0.761], ["Ta", 0.0795, 0.4481, 0.6506], ["O", 0.389, 0.9812, 0.7009], ["O", 0.2448, 0.1724, 0.4558], ["O", 0.7133, 0.7295, 0.4566], ["Ta", 0.7585, 0.9853, 0.8988], ["O", 0.4941, 0.7005, 0.9073], ["Hf", 0.1389, 0.3818, 0.8397], ["O", 0.695, 0.9467, 0.7057], ["O", 0.4726, 0.3913, 0.8099], ["Ta", 0.0871, 0.7983, 0.9144], ["O", 0.3515, 0.7692, 0.7736], ["O", 0.4375, 0.2682, 0.9607], ["O", 0.3721, 0.3675, 0.4294], ["Ta", 0.3845, 0.3824, 0.9202], ["O", 0.246, 0.7441, 0.8935], ["O", 0.4546, 0.8447, 0.9686], ["O", 0.5224, 0.466, 0.9028], ["O", 0.9927, 0.7232, 0.8754], ["O", 0.2528, 0.8174, 0.4535], ["O", 0.527, 0.5257, 0.4582], ["Hf", 0.9193, 0.7941, 0.8225], ["O", 0.6145, 0.0615, 0.8814], ["O", 0.8006, 0.8982, 0.8509], ["O", 0.7647, 0.5413, 0.9523], ["Ta", 0.4981, 0.8138, 0.7993], ["O", 0.1216, 0.2048, 0.8706], ["O", 0.5886, 0.6501, 0.9818], ["O", 0.1225, 0.6241, 0.4292], ["O", 0.878, 0.8753, 0.4276], ["Ta", 0.7679, 0.479, 0.7005], ["O", 0.7955, 0.4312, 0.753], ["Ta", 0.3831, 0.8284, 0.9152], ["O", 0.8814, 0.1092, 0.8919], ["O", 0.0523, 0.1467, 0.7821], ["O", 0.6219, 0.1232, 0.4296], ["O", 0.0732, 0.8967, 0.8216], ["O", 0.7879, 0.2834, 0.4551], ["O", 0.3482, 0.4899, 0.7389], ["O", 0.251, 0.4154, 0.8863], ["Ta", 0.8707, 0.456, 0.8099], ["O", 0.8668, 0.3837, 0.9995], ["Hf", 0.3313, 0.2282, 0.6222], ["O", 0.9951, 0.2606, 0.9507], ["Hf", 0.1931, 0.0095, 0.6956], ["O", 0.2319, 0.8662, 0.9561], ["O", 0.7739, 0.2724, 0.5372], ["Ta", 0.8404, 0.0897, 0.7122], ["O", 0.5609, 0.6907, 0.5302], ["O", 0.1684, 0.8284, 0.6807], ["O", 0.4716, 0.2115, 0.7427], ["O", 0.6179, 0.13, 0.9887], ["Ta", 0.2543, 0.6202, 0.7668], ["Ta", 0.0403, 0.779, 0.6501], ["O", 0.9058, 0.496, 0.6703], ["O", 0.0629, 0.9589, 0.9007], ["Ta", 0.6368, 0.6158, 0.4914], ["O", 0.7944, 0.009, 0.9569], ["O", 0.6447, 0.7812, 0.7673], ["O", 0.0198, 0.3869, 0.7833], ["O", 0.5167, 0.6517, 0.8187], ["O", 0.9881, 0.3445, 0.5348], ["O", 0.2124, 0.9649, 0.5341], ["O", 0.7088, 0.609, 0.8738], ["O", 0.5201, 0.979, 0.7711], ["O", 0.9971, 0.0203, 0.6958], ["O", 0.3147, 0.0701, 0.8271], ["O", 0.9207, 0.2527, 0.7105], ["Ta", 0.068, 0.2758, 0.7393], ["Ta", 0.6151, 0.2512, 0.6421], ["O", 0.2305, 0.0593, 0.6347], ["O", 0.7195, 0.8209, 0.9226], ["O", 0.8197, 0.0787, 0.7642], ["O", 0.1092, 0.4177, 0.7054], ["O", 0.9854, 0.3406, 0.6167], ["Ta", 0.6622, 0.6621, 0.9255], ["O", 0.1205, 0.6562, 0.7408], ["O", 0.0704, 0.0018, 0.4538], ["O", 0.0887, 0.6162, 0.6343]]}, "structure_after_r2scan": {"lattice_angstrom": [[10.88, 0.0, 0.0], [0.0, 10.88, 0.0], [0.0, 0.0, 32.794]], "sites_fractional": [["Si", 0.9875, 0.9718, 0.4137], ["Si", 0.275, 0.2573, 0.4149], ["Si", 0.0233, 0.5209, 0.4154], ["Si", 0.2179, 0.7346, 0.413], ["Si", 0.5122, 0.03, 0.4153], ["Si", 0.7209, 0.2279, 0.4111], ["Si", 0.4655, 0.4743, 0.4126], ["Si", 0.7722, 0.7799, 0.4131], ["Si", 0.1255, 0.3698, 0.3765], ["Si", 0.3775, 0.127, 0.3698], ["Si", 0.1179, 0.8694, 0.3687], ["Si", 0.3676, 0.6266, 0.3744], ["Si", 0.617, 0.3748, 0.3723], ["Si", 0.8761, 0.1225, 0.3756], ["Si", 0.6202, 0.8805, 0.3754], ["Si", 0.8736, 0.6242, 0.3752], ["Si", 0.999, 0.2493, 0.3333], ["Si", 0.249, 0.9984, 0.3312], ["Si", 0.994, 0.744, 0.3298], ["Si", 0.2469, 0.4974, 0.3325], ["Si", 0.4995, 0.2507, 0.3292], ["Si", 0.7496, 0.0001, 0.3325], ["Si", 0.4991, 0.7498, 0.3334], ["Si", 0.7486, 0.4997, 0.3327], ["Si", 0.125, 0.125, 0.2903], ["Si", 0.375, 0.375, 0.2903], ["Si", 0.125, 0.625, 0.2903], ["Si", 0.375, 0.875, 0.2903], ["Si", 0.625, 0.125, 0.2903], ["Si", 0.875, 0.375, 0.2903], ["Si", 0.625, 0.625, 0.2903], ["Si", 0.875, 0.875, 0.2903], ["Si", 0.0, 0.0, 0.2488], ["Si", 0.25, 0.25, 0.2488], ["Si", 0.0, 0.5, 0.2488], ["Si", 0.25, 0.75, 0.2488], ["Si", 0.5, 0.0, 0.2488], ["Si", 0.75, 0.25, 0.2488], ["Si", 0.5, 0.5, 0.2488], ["Si", 0.75, 0.75, 0.2488], ["Si", 0.125, 0.375, 0.2073], ["Si", 0.375, 0.125, 0.2073], ["Si", 0.125, 0.875, 0.2073], ["Si", 0.375, 0.625, 0.2073], ["Si", 0.625, 0.375, 0.2073], ["Si", 0.875, 0.125, 0.2073], ["Si", 0.625, 0.875, 0.2073], ["Si", 0.875, 0.625, 0.2073], ["Si", 0.0, 0.25, 0.1659], ["Si", 0.25, 0.0, 0.1659], ["Si", 0.0, 0.75, 0.1659], ["Si", 0.25, 0.5, 0.1659], ["Si", 0.5, 0.25, 0.1659], ["Si", 0.75, 0.0, 0.1659], ["Si", 0.5, 0.75, 0.1659], ["Si", 0.75, 0.5, 0.1659], ["Si", 0.125, 0.125, 0.1244], ["Si", 0.375, 0.375, 0.1244], ["Si", 0.125, 0.625, 0.1244], ["Si", 0.375, 0.875, 0.1244], ["Si", 0.625, 0.125, 0.1244], ["Si", 0.875, 0.375, 0.1244], ["Si", 0.625, 0.625, 0.1244], ["Si", 0.875, 0.875, 0.1244], ["Si", 0.9964, 0.0018, 0.0831], ["Si", 0.2536, 0.2417, 0.0805], ["Si", 0.0056, 0.494, 0.0827], ["Si", 0.2484, 0.7553, 0.0836], ["Si", 0.4996, 0.998, 0.0825], ["Si", 0.7498, 0.2537, 0.082], ["Si", 0.5022, 0.4968, 0.0837], ["Si", 0.7559, 0.7492, 0.0836], ["Si", 0.1357, 0.3726, 0.0387], ["Si", 0.3673, 0.1049, 0.0367], ["Si", 0.1157, 0.8752, 0.0414], ["Si", 0.3802, 0.6288, 0.0461], ["Si", 0.6221, 0.3775, 0.0388], ["Si", 0.8816, 0.1319, 0.0404], ["Si", 0.6426, 0.8848, 0.0436], ["Si", 0.8756, 0.6183, 0.0427], ["Si", 0.9818, 0.2794, 0.9982], ["Si", 0.2187, 0.9911, 0.991], ["Si", 0.0288, 0.7111, 0.0046], ["Si", 0.2506, 0.5215, 0.0024], ["Si", 0.5175, 0.2198, 0.0034], ["Si", 0.7385, 0.0321, 0.9993], ["Si", 0.5198, 0.7481, 0.0102], ["Si", 0.7715, 0.4859, 0.9984], ["O", 0.4692, 0.1654, 0.6501], ["O", 0.9107, 0.7647, 0.6701], ["Ta", 0.1587, 0.0467, 0.5767], ["O", 0.326, 0.4815, 0.9611], ["Ta", 0.4657, 0.0619, 0.8649], ["O", 0.2492, 0.3909, 0.6372], ["O", 0.5198, 0.899, 0.8356], ["Hf", 0.5846, 0.505, 0.838], ["O", 0.9672, 0.4659, 0.4587], ["O", 0.1594, 0.2181, 0.7089], ["O", 0.4368, 0.2191, 0.8832], ["O", 0.5028, 0.3269, 0.5997], ["O", 0.3894, 0.9746, 0.9062], ["O", 0.7386, 0.5046, 0.5103], ["Ta", 0.9098, 0.2571, 0.5722], ["O", 0.084, 0.8974, 0.6037], ["O", 0.0045, 0.1136, 0.564], ["O", 0.7513, 0.6091, 0.7082], ["O", 0.263, 0.5196, 0.826], ["Hf", 0.2496, 0.9928, 0.4709], ["Ta", 0.8002, 0.7806, 0.7204], ["O", 0.2241, 0.0237, 0.7522], ["O", 0.7648, 0.2383, 0.6073], ["O", 0.253, 0.2678, 0.7977], ["Ta", 0.3779, 0.3343, 0.7664], ["O", 0.6493, 0.3904, 0.6736], ["Ta", 0.0568, 0.1337, 0.9118], ["O", 0.9817, 0.7517, 0.9583], ["O", 0.6641, 0.1371, 0.6809], ["Ta", 0.5047, 0.0675, 0.7069], ["O", 0.1698, 0.0936, 0.9581], ["O", 0.1414, 0.6193, 0.989], ["O", 0.7375, 0.4172, 0.8191], ["O", 0.8831, 0.6371, 0.8047], ["Ta", 0.8524, 0.3877, 0.4938], ["O", 0.2582, 0.1898, 0.5651], ["O", 0.4305, 0.9945, 0.4545], ["Ta", 0.1735, 0.0736, 0.8026], ["O", 0.9868, 0.4356, 0.8559], ["O", 0.9225, 0.8302, 0.7544], ["Ta", 0.0876, 0.4499, 0.646], ["O", 0.372, 0.988, 0.6879], ["O", 0.2438, 0.174, 0.4541], ["O", 0.7114, 0.7317, 0.4563], ["Ta", 0.7897, 0.9831, 0.8957], ["O", 0.5105, 0.7236, 0.9092], ["Hf", 0.1531, 0.3757, 0.8424], ["O", 0.7358, 0.9225, 0.6959], ["O", 0.4967, 0.3679, 0.8024], ["Ta", 0.0884, 0.7912, 0.9154], ["O", 0.3583, 0.7781, 0.7699], ["O", 0.4575, 0.272, 0.9612], ["O", 0.3703, 0.3683, 0.428], ["Ta", 0.3874, 0.3684, 0.9198], ["O", 0.249, 0.7238, 0.9012], ["O", 0.435, 0.8356, 0.9801], ["O", 0.4927, 0.4651, 0.8897], ["O", 0.0219, 0.7275, 0.8686], ["O", 0.2566, 0.8186, 0.4512], ["O", 0.5139, 0.5365, 0.4556], ["Hf", 0.9603, 0.8068, 0.8156], ["O", 0.6411, 0.053, 0.8817], ["O", 0.841, 0.9064, 0.8458], ["O", 0.7658, 0.5347, 0.9508], ["Ta", 0.5213, 0.8155, 0.7872], ["O", 0.1248, 0.1788, 0.8604], ["O", 0.6035, 0.6651, 0.9802], ["O", 0.1229, 0.626, 0.4287], ["O", 0.8778, 0.8765, 0.4277], ["Ta", 0.8018, 0.4521, 0.6951], ["O", 0.8683, 0.4226, 0.7486], ["Ta", 0.3769, 0.814, 0.9268], ["O", 0.8926, 0.1246, 0.8918], ["O", 0.0395, 0.1661, 0.7774], ["O", 0.6216, 0.1278, 0.4287], ["O", 0.1006, 0.9292, 0.8192], ["O", 0.7758, 0.3081, 0.4494], ["O", 0.3346, 0.4872, 0.7431], ["O", 0.2308, 0.3604, 0.8973], ["Ta", 0.8955, 0.4719, 0.8079], ["O", 0.8706, 0.3756, 0.9946], ["Hf", 0.3341, 0.2478, 0.6151], ["O", 0.0093, 0.2562, 0.9491], ["Hf", 0.1806, 0.0308, 0.6927], ["O", 0.2201, 0.8709, 0.9575], ["O", 0.8116, 0.238, 0.5248], ["Ta", 0.829, 0.0804, 0.7051], ["O", 0.5491, 0.6974, 0.5291], ["O", 0.1635, 0.8416, 0.6836], ["O", 0.447, 0.2125, 0.7326], ["O", 0.6246, 0.1247, 0.9882], ["Ta", 0.2806, 0.6204, 0.7791], ["Ta", 0.0617, 0.7805, 0.6453], ["O", 0.8983, 0.4892, 0.6522], ["O", 0.041, 0.9542, 0.9067], ["Ta", 0.6225, 0.6229, 0.4894], ["O", 0.8002, 0.0015, 0.9554], ["O", 0.6734, 0.7765, 0.7613], ["O", 0.0575, 0.4011, 0.7847], ["O", 0.5115, 0.6411, 0.8067], ["O", 0.9619, 0.3965, 0.5423], ["O", 0.2239, 0.9689, 0.532], ["O", 0.6984, 0.6005, 0.8725], ["O", 0.5296, 0.966, 0.7517], ["O", 0.9913, 0.0289, 0.6909], ["O", 0.3408, 0.0613, 0.8252], ["O", 0.8875, 0.2602, 0.6988], ["Ta", 0.0289, 0.2926, 0.7367], ["Ta", 0.6166, 0.2638, 0.6363], ["O", 0.2211, 0.0926, 0.6327], ["O", 0.7603, 0.8106, 0.9161], ["O", 0.807, 0.088, 0.7571], ["O", 0.0813, 0.4391, 0.7018], ["O", 0.0186, 0.318, 0.616], ["Ta", 0.6782, 0.6666, 0.9244], ["O", 0.1292, 0.6589, 0.7678], ["O", 0.0713, 0.0024, 0.4528], ["O", 0.1101, 0.6187, 0.6302]]}, "definitions": "The barrier for holes is the channel's valence edge less the insulator's, and that for electrons is the insulator's conduction edge less the channel's. By our own rule, the glass's valence edge passes over one filled level for every 20 anions, which in oxides usually puts it 0.2 to 0.7 eV under the highest, and with nitrogen can put it further. Its conduction edge passes over up to as many empty levels that are spread over fewer than ten atoms.", "run_times": ["r²SCAN and HSE06 on the channel's crystal in our DFT code (8 atoms): 26 s on 16 vCPUs (Intel Xeon).", "melt, quench and vibrations of the glass with PET-MAD, 6 runs (102 atoms): 1,448 to 2,273 s each on 4 vCPUs (AMD EPYC).", "r²SCAN relaxation of the glass in our DFT code, 6 runs (102 atoms): 154 to 651 s each on 16 vCPUs (AMD EPYC, Intel Xeon).", "levels of the glass in our DFT code, once with HSE06 and twice with dielectric-dependent PBE0, 6 runs (102 atoms): 283 to 591 s each on 16 vCPUs (AMD EPYC, Intel Xeon).", "melt and quench of the insulator on the channel with PET-MAD, 10 runs (206 atoms): 830 to 1,668 s each on 16 vCPUs (AMD EPYC, Intel Xeon).", "r²SCAN relaxation of the stack in our DFT code, 10 runs (206 atoms): 99 to 617 s each on 16 vCPUs (AMD EPYC, Intel Xeon)."]}